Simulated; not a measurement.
{"formula": "PdCu6Ga", "space_group": "P-6m2", "property": "electric field gradients and quadrupole couplings", "method": {"name": "r²SCAN", "program": "dft", "known_error": "In our tests on 74 crystals, 83 quadrupole couplings of various elements lay typically 10% from the measured ones, and within 25% four times in five, though small ones can be far off."}, "notes": ["The gradients are for atoms at rest. Vzz is the tensor's principal value of largest size. A coupling is the size of eQVzz/h, for the isotope's tabulated quadrupole moment Q (Stone, IAEA, INDC(NDS)-0833, 2021). A site's number counts its element's sites in the structure's order."], "caution": "Some of these results are doubtful; see the notes after them.", "structure": {"cell": {"a": 5.181, "c": 4.226}, "sites": [["Pd", "1a", 0, 0, 0], ["Cu", "3j", 0.5017, 0.4983, 0], ["Cu", "3k", 0.8295, 0.1705, 0.5], ["Ga", "1d", "1/3", "2/3", 0.5]], "relaxed_in": "r²SCAN", "starting_structure": "a calculated one from the Alexandria database"}, "values": {"sites": {"Pd": {"Vzz_1e21_V_per_m2": null}, "Cu1": {"Vzz_1e21_V_per_m2": -2.21, "asymmetry": 0.36, "Vzz_axis": "at right angles to c (towards a neighbouring Pd)", "isotope": "63Cu", "quadrupole_coupling_size_MHz": 11.7, "highest_NQR_line_MHz": 5.99}, "Cu2": {"Vzz_1e21_V_per_m2": 2.48, "asymmetry": 0.33, "Vzz_axis": "at right angles to c (towards a neighbouring Ga)", "isotope": "63Cu", "quadrupole_coupling_size_MHz": 13.2, "highest_NQR_line_MHz": 6.7}, "Ga": {"Vzz_1e21_V_per_m2": 0.37, "asymmetry": 0.0, "isotope": "69Ga", "quadrupole_coupling_size_MHz": 1.52, "highest_NQR_line_MHz": 0.759}}}, "ground_state": {"method": "r²SCAN", "program": "dft", "energy_above_hull_meV_per_atom": 65, "magnetic_order": "none"}, "notes_on_the_results": {"notes": ["In 10²¹ V/m², Vzz comes out as +1.15 (asymmetry 0.00) at Pd. That isn't given as a value, since it changes much with the k-points.", "At Cu1, a coarser mesh of k-points changes the gradient by 6%.", "By Löwdin's projections, Cu1's d orbitals hold 9.77 electrons, and dxy + dx²−y² − (dxz + dyz)/2 − dz² is −0.01, with z along the axis of Vzz; Cu2's d orbitals hold 9.77 electrons, and dxy + dx²−y² − (dxz + dyz)/2 − dz² is +0.04, with z along the axis of Vzz. These counts move charge from anions to cations, so they compare only between sites with like neighbours, and to about 0.03 electron. A positive imbalance makes Vzz more positive, but uneven p orbitals, which aren't counted, often outweigh it.", "At Ga, a coarser mesh of k-points may change the gradient by up to a quarter, or by 0.04 × 10²¹ V/m² where it is small."]}, "run_times": {"this_property": ["r²SCAN single point with electric field gradients (8 atoms, 4,864 k-points): 34 s on 16 vCPUs (AMD EPYC).", "r²SCAN single point with electric field gradients (8 atoms, 2,160 k-points): 61 s on 4 vCPUs (AMD EPYC).", "r²SCAN single point (8 atoms, 1,200 k-points): 53 s on 4 vCPUs (AMD EPYC).", "Together these used 17 vCPU-minutes."]}}